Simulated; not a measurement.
{"formula": "Ti2Ta5Nb", "space_group": "I4/mmm", "property": "Bader charges", "method": {"name": "r²SCAN, with Bader's analysis of the density", "program": "our DFT code", "known_error": "In our tests on over 100 crystals, our DFT code's and VASP's mean charges of an element differed by 0.01 e in the median, and by about 0.3 e at most, in perchlorates, where our DFT code's match a calculation with all the electrons."}, "notes": ["Sites are numbered by element in the order of the structure's list, and are given only where an element's atoms differ by 0.05 e or more.", "A Bader charge is not an oxidation state: in a salt it's usually smaller, and in an alloy it also counts how the atoms share the space.", "Our own script averages the atoms' charges, and gives any maximum of the density on a bond between two like atoms of a non-metal or metalloid to those atoms.", "Electrons between the atoms, as in an electride, count as an atom's unless the density has a maximum there.", "The values leave out spin–orbit coupling.", "The remaining notes are on the crystal's structure and ground state.", "r²SCAN can give a metal moments that are too large, or that the real one lacks, and can choose the wrong order."], "values": {"mean_charges_e": {"Ti": 0.97, "Ta": -0.38, "Nb": -0.02}, "charges_of_unlike_sites_e": {"Ta1": -0.29, "Ta2": -0.41}, "mean_basin_volumes_Å3": {"Ti": 11.5, "Ta": 20.4, "Nb": 17.7}}, "structure": {"cell": {"a": 6.587, "c": 6.572}, "sites": [["Ti", "4c", 0, 0.5, 0], ["Ta", "2a", 0, 0, 0], ["Ta", "8f", 0.25, 0.25, 0.25], ["Nb", "2b", 0, 0, 0.5]], "relaxed_in": "r²SCAN", "starting_structure": "a calculated one from the Alexandria database"}, "ground_state": {"method": "r²SCAN", "program": "our DFT code", "energy_above_hull_meV_per_atom": 61, "magnetic_order": "antiferromagnetic"}, "run_times": {"this_property": ["Our DFT code, r²SCAN single point with Bader charges (16 atoms, 360 k-points, spin-polarised): 96 s on 16 vCPUs (Intel Xeon)."]}}